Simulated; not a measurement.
{"formula": "Sr2Ag12Al5", "space_group": "R-3m", "property": "optical response and colour of a metal", "method": {"name": "r²SCAN", "program": "dft", "known_error": "In our tests on 21 metals, its reflectance near 633 nm missed the measured one by 4 percentage points in the median, but by 19 to 28 in copper, TiN and AuAl₂, and in an earlier test by 38 in VN."}, "notes": ["The spectrum is that of independent particles, without local fields or spin–orbit coupling. The free electrons' damping isn't calculated, but taken as 0.1 eV. The transitions between bands are smeared by 0.1 eV, and their lifetimes, which would smooth peaks and dips, are left out.", "A reflectance is a flat surface's at normal incidence, and the colour is that of its mirror reflection in daylight. They and ε are means over polarisations. The film is free-standing and has that mean ε, and the sunlight is AM1.5G. The sphere is far smaller than the wavelength, and a value for a range is a mean over photon energy.", "r²SCAN puts the filled d bands of Ag too high, so any transitions from them begin too low, in a true metal by some tenths of an eV.", "The lowest plasmon is taken as the first energy at which ε₁ rises through zero with an ε₂ under 2, or under 5 if that zero is sharp. The strongest peak of energy loss can lie far higher. Over 8 eV ε₁ often grazes zero, so the plasmon can be many eV wide, and another zero could have counted. Its energy hasn't been tested against measurement."], "values": {"unscreened_plasma_energy_of_free_electrons_eV": 4.08, "least_unscreened_plasma_energy_over_polarisations_eV": 3.95, "polarisation_of_plasmon_and_onset": "none, as they are those of the mean ε", "lowest_plasmon_eV": 8.58, "interband_onset_eV": null, "reflectance_percent": {"450 nm": 64, "550 nm": 71, "633 nm": 76, "650 nm": 76}, "permittivity_at_633_nm": {"ε1": -17, "ε2": 13}, "interband_ε2": {"0.5 eV": 98, "0.75 eV": 94, "1 eV": 67, "1.25 eV": 39, "1.5 eV": 25, "2 eV": 12, "3 eV": 6.9, "5 eV": 4.0}, "plasmonic_quality_−ε1/ε2_at_633_nm": 1.3, "colour_CIELAB": {"L*": 87, "a*": 1, "b*": 6, "C*": 6}, "sunlight_absorbed_by_an_opaque_piece_percent": 26, "daylight_through_a_10_nm_film_percent": 32, "width_of_hyperbolic_range_eV": 0.0, "absorption_of_a_small_sphere_in_water_um2_per_um3": {"400 to 700 nm": 21, "700 to 1350 nm": 2.8}, "mean_interband_ε2_from_800_to_2500_nm": 62}, "structure": {"cell": {"a": 9.49, "c": 14.047}, "sites": [["Sr", "6c", 0, 0, 0.3485], ["Ag", "18f", 0.2959, 0, 0], ["Ag", "18h", 0.1579, 0.8421, 0.1825], ["Al", "6c", 0, 0, 0.0948], ["Al", "9d", 0.5, 0, 0.5]], "relaxed_in": "r²SCAN", "starting_structure": "a calculated one from the Alexandria database"}, "ground_state": {"method": "r²SCAN", "program": "dft", "energy_above_hull_meV_per_atom": 18, "magnetic_order": "none"}, "notes_on_the_results": {"notes": ["The free electrons' plasma energy is 4.08 eV (3.9 across c and 4.3 along c). With the transitions between bands, the lowest plasmon lies at 8.58 eV, where the mean ε₁ rises through zero and ε₂, with the free electrons' part, is 1.8.", "The mean ε₂ of the transitions between bands is already over 1 at 0.3 eV, the lowest energy that is looked at, so no onset is given. A clear window, in which it stays under 1 just above the plasmon, is looked for only where the plasmon lies under 5 eV.", "At 633 nm, depending on the polarisation, it reflects 77% across c and 73% along c, a contrast of 4 points.", "The absorption of a small sphere of it in water has no strong, clear peak between 0.5 and 5 eV, but rises to 106 μm² per μm³ by 5 eV. The sphere's plasmon needs ε₁ near −3.5 and a small ε₂."]}, "run_times": {"this_property": ["r²SCAN single point with independent-particle optics (19 atoms, 175 k-points, 250 bands, k·p interpolation between the k-points): 5.2 min on 4 vCPUs (Intel Xeon)."]}}